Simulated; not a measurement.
{"formula": "Y4Zr3O12", "space_group": "P-1", "property": "orbital make-up of the electronic states", "method": {"name": "r²SCAN, with Löwdin's projections of the states", "program": "our DFT code", "known_error": "In our tests on 61 crystals, our DFT code and VASP agreed within 0.05 eV on a centre and 1 point on a share nine times in ten, but another choice of orbitals often changes a share by 10 to 60% of itself, and typically moves a centre by 0.1 eV, or by 0.3 for an early metal's d and 0.7 for a metal's p."}, "notes": ["Our DFT code projects the states on free atoms' orbitals, made orthogonal by Löwdin's method, and our own script averages over energy, so counts and shares are approximate.", "A shell's centre is the mean energy of the middle 80% of its filled states, over all its element's atoms, and its marks are the means around their 10% and 90% points. Its count includes its share of the bonds, so a formally empty shell has one too.", "What a shell has below the lowest energy that is counted, as in the 2s bands of N, O and F, is left out, so its count can be short.", "Energies are from the valence-band top, and states are counted down to −12 eV. A shell may have gaps between its marks, so its centre is a mean and needn't be a level. Weight in a distant band can pull a mark far out, and the centre too.", "The shares of the highest filled and the lowest empty state are means over any states that are degenerate with them. Those within 0.3 eV can differ, since a flatter band nearby can outweigh that state.", "The rest of the states lies in shells that aren't named, such as most elements' outer s, or in no orbital, as between the atoms. Most metals' empty p shells aren't projected on, so their neighbours' counts and shares take in part of that weight.", "The d shell of Y is wide enough to take in part of the neighbours' states, so its weight in the filled states can be too high.", "The remaining notes are on the crystal's structure and ground state.", "The gap in r²SCAN is typically 20 to 30% too narrow, by our tests."], "caution": "The crystal's structure or ground state is in some doubt; see the notes after the results.", "values": {"filled_shells": {"Y 4d": {"electrons_per_atom": 1.2, "centre_eV": -2.31, "lower_mark_eV": -3.5, "upper_mark_eV": -0.8}, "Zr 4d": {"electrons_per_atom": 1.7, "centre_eV": -2.77, "lower_mark_eV": -3.6, "upper_mark_eV": -1.2}, "O 2p": {"electrons_per_atom": 4.9, "centre_eV": -1.72, "lower_mark_eV": -3.3, "upper_mark_eV": -0.3}}, "shares_within_0.3_eV_of_the_valence_band_top_percent": {"O 2p": 94, "Y 4d": 2, "Zr 4d": 1, "the rest": 3}, "shares_within_0.3_eV_of_the_conduction_band_bottom_percent": {"Zr 4d": 68, "Y 4d": 16, "O 2p": 10, "the rest": 6}, "shares_of_the_highest_filled_state_percent": {"O 2p": 96, "Y 4d": 1, "Zr 4d": 1, "the rest": 2}, "shares_of_the_lowest_empty_state_percent": {"Zr 4d": 69, "Y 4d": 14, "O 2p": 9, "the rest": 8}}, "structure": {"cell": {"a": 6.362, "b": 6.443, "c": 12.768, "alpha": 99.29, "beta": 99.25, "gamma": 99.33}, "sites": [["Y", "2i", 0.1129, 0.134, 0.4015], ["Y", "2i", 0.1914, 0.3898, 0.6819], ["Y", "2i", 0.2034, 0.3897, 0.1813], ["Y", "2i", 0.3584, 0.6948, 0.9479], ["Zr", "2i", 0.1079, 0.1434, 0.9056], ["Zr", "2i", 0.3528, 0.6733, 0.4471], ["Zr", "2i", 0.4913, 0.9933, 0.7469], ["O", "2i", 0.0648, 0.8321, 0.9621], ["O", "2i", 0.0717, 0.4146, 0.8423], ["O", "2i", 0.0899, 0.8187, 0.4614], ["O", "2i", 0.0931, 0.4333, 0.3423], ["O", "2i", 0.1804, 0.0562, 0.7158], ["O", "2i", 0.1839, 0.0353, 0.2048], ["O", "2i", 0.3144, 0.4046, 0.029], ["O", "2i", 0.3275, 0.4231, 0.5336], ["O", "2i", 0.4224, 0.0758, 0.9056], ["O", "2i", 0.426, 0.6966, 0.2934], ["O", "2i", 0.4278, 0.6833, 0.7787], ["O", "2i", 0.4717, 0.1112, 0.4107]], "relaxed_in": "r²SCAN", "starting_structure": "a calculated one from the Materials Project"}, "ground_state": {"method": "r²SCAN", "program": "our DFT code", "energy_above_hull_meV_per_atom": 7, "magnetic_order": "none"}, "notes_on_the_results": {"notes": ["The remaining notes are on the crystal's structure and ground state.", "The crystal lies 7 meV per atom above another structure of this formula, one from the Materials Project in space group P-1 too but with its atoms arranged differently."]}, "run_times": {"this_property": ["Our DFT code, r²SCAN single point with density of states (38 atoms, 48 k-points, 405-point k-mesh for the density of states): 5.3 min on 16 vCPUs (AMD EPYC)."]}}